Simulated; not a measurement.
{"formula": "PbCl3F4", "space_group": "P-1", "property": "orbital make-up of the electronic states", "method": {"name": "r²SCAN+rVV10, with Löwdin's projections of the states", "program": "our DFT code", "known_error": "In our tests on 61 crystals, our DFT code and VASP agreed within 0.05 eV on a centre and 1 point on a share nine times in ten, but another choice of orbitals often changes a share by 10 to 60% of itself, and typically moves a centre by 0.1 eV, or by 0.3 for an early metal's d and 0.7 for a metal's p."}, "notes": ["Our DFT code projects the states on free atoms' orbitals, made orthogonal by Löwdin's method, and our own script averages over energy, so counts and shares are approximate.", "A shell's centre is the mean energy of the middle 80% of its filled states, over all its element's atoms, and its marks are the means around their 10% and 90% points. Its count includes its share of the bonds, so a formally empty shell has one too.", "What a shell has below the lowest energy that is counted, as in the 2s bands of N, O and F, is left out, so its count can be short.", "Energies are from the Fermi level, and states are counted down to −12 eV, or −17 for Pb 6s. A shell may have gaps between its marks, so its centre is a mean and needn't be a level. Weight in a distant band can pull a mark far out, and the centre too.", "Densities of states are of both spins, and are converged to about 5%, except beside narrow peaks and in dips. Those at the Fermi level are averaged over about 0.1 eV, so beside a steep edge they take in its tail.", "The rest of the states lies in shells that aren't named, such as most elements' outer s, or in no orbital, as between the atoms.", "These states are calculated without spin–orbit coupling, which would split Pb 6p."], "caution": "The crystal's structure or ground state is in some doubt; see the notes after the results.", "values": {"filled_shells": {"Pb 6s": {"electrons_per_atom": 0.9, "centre_eV": -8.86, "lower_mark_eV": -9.8, "upper_mark_eV": -5.9}, "Pb 6p": {"electrons_per_atom": 0.7, "centre_eV": -5.72, "lower_mark_eV": -6.7, "upper_mark_eV": -4.2}, "Cl 3p": {"electrons_per_atom": 4.8, "centre_eV": -2.34, "lower_mark_eV": -5.3, "upper_mark_eV": -0.3}, "F 2p": {"electrons_per_atom": 5.5, "centre_eV": -4.26, "lower_mark_eV": -6.5, "upper_mark_eV": -3.1}}, "states_at_the_fermi_level_per_eV_per_atom": 0.19, "mean_states_per_eV_per_atom_in_ranges_from_the_fermi_level": {"−1.5 to 0 eV": 0.5, "−0.3 to 0 eV": 0.77, "0 to 0.3 eV": 0.087, "0 to 1.5 eV": 0.11}, "shares_at_the_fermi_level_percent": {"Cl 3p": 84, "F 2p": 7, "Pb 6s": 7, "the rest": 1}, "states_at_the_fermi_level_per_eV_per_atom_of_its_element": {"Pb 6s": 0.1, "Pb 6p": 0.004, "Cl 3p": 0.43, "F 2p": 0.027}}, "structure": {"cell": {"a": 4.182, "b": 6.729, "c": 12.124, "alpha": 69.48, "beta": 85.26, "gamma": 87.43}, "sites": [["Pb", "2i", 0.0362, 0.2889, 0.4432], ["Cl", "2i", 0.6299, 0.1986, 0.8727], ["Cl", "2i", 0.4471, 1.0314, 0.7854], ["Cl", "2i", 0.8858, 0.3632, 0.0435], ["F", "2i", -0.0285, 0.3547, 0.601], ["F", "2i", -0.2119, 0.0013, 0.4352], ["F", "2i", 0.1124, 0.3352, 0.2728], ["F", "2i", 0.464, 0.6313, 0.5645]], "relaxed_in": "r²SCAN+rVV10", "starting_structure": "a calculated one from the Alexandria database"}, "ground_state": {"method": "r²SCAN+rVV10", "program": "our DFT code", "energy_above_hull_meV_per_atom": 52, "magnetic_order": "none"}, "notes_on_the_results": {"notes": ["Within 1.5 eV of the Fermi level the density of states, per eV and atom and averaged over about 0.1 eV, is highest (1.39) at −0.35 eV. It stays above half of that from −0.72 to −0.12 eV. Unaveraged, it is under 0.002, as in a gap or a very light band, from about −2.61 to −0.91 eV.", "The remaining notes are on the crystal's structure and ground state.", "The crystal's relaxation moved far from the starting structure.", "The ground state's bands, in r²SCAN+rVV10, touch or overlap only slightly, and that functional can close a real gap."]}, "run_times": {"this_property": ["Our DFT code, r²SCAN+rVV10 single point with density of states (16 atoms, 216 k-points, 960-point k-mesh for the density of states): 95 s on 16 vCPUs (Intel Xeon)."]}}